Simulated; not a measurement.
{"material": "amorphous Al₂Si₂O₇ on monolayer MoS₂", "family": "amorphous insulators on monolayer channels", "design": {"channel": "MoS2", "host": "Al", "guest": "Si", "share": 0.5, "nitrogen": 0}, "what": "one cell of amorphous Al₂Si₂O₇", "formula": "Al22O77Si22", "method": "Quenched from the melt with the learned potential PET-MAD, which also gave the vibrations, and relaxed with its cell in r²SCAN (our DFT code). The gap with vibrations is from one snapshot, so its difference from the gap at rest is noisy. A gap is at Γ. It passes over one filled level for every 20 anions, and up to as many empty ones that are spread over fewer than ten atoms. The optical permittivity is from r²SCAN in VASP.", "check_against_measurements": {"summary": "This method failed its check, against 20 barriers for holes by photoemission on MoS₂ and WS₂ of one or more layers. A change of insulator was 1.31 eV off (root mean square), where 0.5 was allowed and predicting no change gives 1.28. The values were 1.0 eV off, and the worst, one each of TiO₂ and ZnO, 2.5 eV. Three changes of channel on silica were 0.95 eV off, against 0.57. Six conduction edges by internal photoemission were from 0.4 eV too low to 1.4 eV too high. These figures are from before hydrogen was tethered to the anions in the melt. The channel's gap, which the barrier for electrons subtracts, is unchecked, as are the density, the permittivity and the bonds.", "properties": {}}, "caveats": ["By our own rule, a cell is partly crystallised if its cations' strongest Bragg peak is over half a perfect crystal's. Glassy ones have 0.15 to 0.4 of it, and some lie between.", "The hybrid's gaps of these glasses can miss those of real films by about 2 eV either way. Silica's is 9.9 eV against a measured 8.9 (Afanas'ev and Stesmans, 2000)."], "quench_ps": 13.8, "partly_crystallised": false, "density_g_cm3": 2.424, "optical_permittivity_zz": 2.271, "gap_ev": {"r2scan": 4.987, "hse06": 6.086, "dielectric_dependent_pbe0": 8.791, "dielectric_dependent_pbe0_with_vibrations": 8.615}, "cations": {"Al": {"anions_around": 4.136, "median_bond_angstrom": 1.774}, "Si": {"anions_around": 4.0, "median_bond_angstrom": 1.614}}, "largest_force_left_ev_angstrom": 0.031, "structure_from_learned_potential": {"lattice_angstrom": [[11.835, 0.0, 0.0], [0.0, 11.835, 0.0], [0.0, 0.0, 11.835]], "sites_fractional": [["O", 0.2034, 0.8318, 0.4268], ["Al", 0.1218, 0.5849, 0.9437], ["Si", 0.2019, 0.4149, 0.7767], ["Al", 0.204, 0.965, 0.8358], ["Si", 0.6311, 0.5346, 0.9883], ["O", 0.2128, 0.0861, 0.7402], ["O", 0.299, 0.1929, 0.9212], ["O", 0.9121, 0.8171, 0.3924], ["O", 0.6953, 0.1142, 0.4222], ["Si", 0.204, 0.6939, 0.4242], ["O", 0.2797, 0.0258, 0.5108], ["Si", 0.0175, 0.2909, 0.5224], ["O", 0.3298, 0.9777, 0.9071], ["O", 0.4476, 0.7523, 0.6289], ["Si", 0.7987, 0.2539, 0.9336], ["Al", 0.6946, 0.3249, 0.6924], ["O", 0.8249, 0.6384, 0.841], ["Al", 0.5357, 0.6319, 0.3028], ["O", 0.9564, 0.0139, 0.7561], ["Si", 0.4244, 0.6442, 0.5478], ["O", 0.9269, 0.5512, 0.6134], ["O", 0.3571, 0.2127, 0.6219], ["O", 0.7037, 0.0473, 0.719], ["O", 0.6431, 0.5121, 0.2837], ["O", 0.2448, 0.6548, 0.3018], ["O", 0.8635, 0.578, 0.3883], ["Si", 0.843, 0.9312, 0.4027], ["O", 0.449, 0.5559, 0.2167], ["Si", 0.5276, 0.4478, 0.1978], ["O", 0.4732, 0.9414, 0.3788], ["O", 0.7677, 0.3866, 0.4175], ["O", 0.7394, 0.227, 0.5866], ["Si", 0.6174, 0.0854, 0.0358], ["O", 0.9338, 0.7947, 0.6995], ["O", 0.2545, 0.3328, 0.3121], ["O", 0.6269, 0.6511, 0.0641], ["O", 0.0995, 0.0831, 0.9087], ["O", 0.538, 0.2972, 0.6737], ["Al", 0.1153, 0.3628, 0.2933], ["Si", 0.661, 0.9569, 0.809], ["O", 0.5276, 0.0865, 0.576], ["O", 0.6617, 0.7025, 0.6852], ["Si", 0.5715, 0.8057, 0.643], ["Al", 0.7776, 0.2418, 0.4353], ["Si", 0.1862, 0.1767, 0.8475], ["O", 0.0912, 0.4748, 0.1998], ["Al", 0.7978, 0.7407, 0.747], ["Al", 0.6922, 0.0815, 0.5734], ["Si", 0.1645, 0.958, 0.4577], ["O", 0.8871, 0.0301, 0.3139], ["O", 0.7289, 0.3131, 0.8343], ["O", 0.1153, 0.0385, 0.3588], ["O", 0.6054, 0.7568, 0.2573], ["Al", 0.953, 0.9366, 0.6348], ["O", 0.4697, 0.1157, 0.7968], ["O", 0.577, 0.5514, 0.8659], ["Si", 0.8696, 0.5321, 0.9082], ["Al", 0.9833, 0.5429, 0.4802], ["O", 0.6269, 0.8561, 0.5305], ["O", 0.8387, 0.9718, 0.5363], ["O", 0.4823, 0.1135, 0.0207], ["O", 0.1845, 0.6495, 0.0548], ["Al", 0.0005, 0.1257, 0.3355], ["Al", 0.1598, 0.6193, 0.1914], ["O", 0.7996, 0.6647, 0.2093], ["Al", 0.8399, 0.8739, 0.9686], ["Al", 0.4263, 0.0553, 0.4518], ["O", 0.3223, 0.4069, 0.7204], ["O", 0.7015, 0.1849, 0.0016], ["O", 0.902, 0.1934, 0.8646], ["O", 0.1317, 0.2244, 0.5421], ["O", 0.4789, 0.3387, 0.2585], ["O", 0.9336, 0.2059, 0.4507], ["Si", 0.976, 0.455, 0.6946], ["O", 0.2922, 0.6407, 0.5179], ["Si", 0.6984, 0.7333, 0.1471], ["Al", 0.9076, 0.702, 0.3066], ["O", 0.5728, 0.4367, 0.0703], ["O", 0.8714, 0.3067, 0.0389], ["O", 0.6347, 0.9892, 0.9376], ["O", 0.0412, 0.4022, 0.4345], ["O", 0.9718, 0.5501, 0.0031], ["Al", 0.2325, 0.1391, 0.6001], ["O", 0.9615, 0.8046, 0.9268], ["Al", 0.4201, 0.3888, 0.6143], ["Al", 0.8803, 0.2921, 0.1815], ["O", 0.4074, 0.3878, 0.4681], ["Al", 0.9597, 0.5376, 0.1507], ["O", 0.9493, 0.3343, 0.6304], ["Al", 0.5905, 0.8604, 0.3828], ["O", 0.0131, 0.6651, 0.2131], ["O", 0.8922, 0.0099, 0.979], ["O", 0.0778, 0.6465, 0.447], ["O", 0.7604, 0.86, 0.8327], ["Si", 0.7767, 0.4834, 0.327], ["O", 0.1333, 0.8538, 0.7868], ["O", 0.477, 0.5392, 0.6254], ["Si", 0.9558, 0.0714, 0.8773], ["O", 0.7873, 0.2179, 0.2671], ["O", 0.1123, 0.4667, 0.686], ["O", 0.0757, 0.9584, 0.5601], ["O", 0.6455, 0.0482, 0.162], ["Si", 0.0269, 0.7733, 0.8128], ["O", 0.7553, 0.8351, 0.0815], ["O", 0.4014, 0.1787, 0.383], ["O", 0.5035, 0.6679, 0.4379], ["Al", 0.6039, 0.5585, 0.7203], ["O", 0.0179, 0.2504, 0.2465], ["O", 0.1401, 0.2887, 0.7955], ["Al", 0.7292, 0.0755, 0.2783], ["O", 0.5586, 0.8883, 0.7497], ["O", 0.9256, 0.4445, 0.8202], ["O", 0.7631, 0.4953, 0.985], ["Si", 0.4766, 0.1723, 0.6735], ["O", 0.7208, 0.9217, 0.3395], ["Si", 0.3815, 0.3095, 0.3585], ["Si", 0.3989, 0.0957, 0.9152], ["O", 0.1986, 0.4715, 0.8978], ["O", 0.0701, 0.6471, 0.8206], ["O", 0.8591, 0.4427, 0.2187], ["O", 0.6958, 0.4659, 0.6637]]}, "structure_after_r2scan": {"lattice_angstrom": [[11.637, -0.06, -0.058], [-0.06, 12.477, 0.11], [-0.058, 0.11, 11.529]], "sites_fractional": [["O", 0.1894, 0.8333, 0.4356], ["Al", 0.1326, 0.5822, 0.9419], ["Si", 0.2006, 0.4058, 0.7837], ["Al", 0.1975, 0.9744, 0.8503], ["Si", 0.6309, 0.5437, 0.99], ["O", 0.2045, 0.0878, 0.7492], ["O", 0.299, 0.1906, 0.9291], ["O", 0.9249, 0.8193, 0.3569], ["O", 0.7002, 0.1114, 0.4268], ["Si", 0.1936, 0.7016, 0.4293], ["O", 0.2885, 0.0268, 0.499], ["Si", 0.0138, 0.2871, 0.5229], ["O", 0.3281, 0.9855, 0.9186], ["O", 0.4462, 0.7463, 0.6356], ["Si", 0.7985, 0.2521, 0.9289], ["Al", 0.6823, 0.3323, 0.6885], ["O", 0.8338, 0.6352, 0.8302], ["Al", 0.5296, 0.6371, 0.3033], ["O", 0.96, 0.0138, 0.7587], ["Si", 0.413, 0.6451, 0.5552], ["O", 0.9248, 0.5352, 0.6083], ["O", 0.3372, 0.202, 0.622], ["O", 0.7121, 0.041, 0.7091], ["O", 0.6411, 0.5178, 0.285], ["O", 0.2428, 0.6684, 0.3066], ["O", 0.8643, 0.57, 0.3833], ["Si", 0.859, 0.9253, 0.3884], ["O", 0.4433, 0.5596, 0.2174], ["Si", 0.5245, 0.4587, 0.2005], ["O", 0.4837, 0.9582, 0.3718], ["O", 0.7644, 0.3818, 0.4105], ["O", 0.7259, 0.2383, 0.5839], ["Si", 0.6229, 0.0808, 0.0317], ["O", 0.9446, 0.7985, 0.7042], ["O", 0.2558, 0.3259, 0.3154], ["O", 0.6235, 0.655, 0.0632], ["O", 0.0961, 0.0868, 0.9214], ["O", 0.5255, 0.2973, 0.6755], ["Al", 0.1171, 0.359, 0.2943], ["Si", 0.6651, 0.9543, 0.8011], ["O", 0.5206, 0.0983, 0.578], ["O", 0.6652, 0.7037, 0.686], ["Si", 0.5724, 0.7994, 0.6384], ["Al", 0.7715, 0.2428, 0.4292], ["Si", 0.1832, 0.1768, 0.8541], ["O", 0.0998, 0.4719, 0.204], ["Al", 0.8038, 0.7452, 0.7496], ["Al", 0.6765, 0.1032, 0.5781], ["Si", 0.1704, 0.9594, 0.4563], ["O", 0.8911, 0.0349, 0.3071], ["O", 0.729, 0.3144, 0.8295], ["O", 0.1108, 0.0354, 0.3587], ["O", 0.5993, 0.7594, 0.2579], ["Al", 0.9698, 0.9355, 0.6392], ["O", 0.467, 0.12, 0.7991], ["O", 0.5774, 0.5587, 0.8636], ["Si", 0.872, 0.5336, 0.9049], ["Al", 0.986, 0.5337, 0.4752], ["O", 0.6229, 0.8377, 0.5174], ["O", 0.8713, 0.9487, 0.5247], ["O", 0.487, 0.1107, 0.0265], ["O", 0.1997, 0.6395, 0.0556], ["Al", 0.0014, 0.1292, 0.3378], ["Al", 0.1664, 0.6144, 0.1943], ["O", 0.7955, 0.6698, 0.2107], ["Al", 0.8423, 0.8728, 0.9715], ["Al", 0.4315, 0.0647, 0.4435], ["O", 0.3219, 0.3963, 0.7258], ["O", 0.7035, 0.1794, 0.9952], ["O", 0.899, 0.1856, 0.8648], ["O", 0.1247, 0.2156, 0.5369], ["O", 0.4794, 0.3509, 0.2586], ["O", 0.9266, 0.2074, 0.4501], ["Si", 0.9728, 0.4445, 0.6938], ["O", 0.2765, 0.6494, 0.5313], ["Si", 0.695, 0.7355, 0.1469], ["Al", 0.9134, 0.6941, 0.3027], ["O", 0.5709, 0.4491, 0.0708], ["O", 0.8689, 0.3087, 0.0347], ["O", 0.6353, 0.9916, 0.9292], ["O", 0.0413, 0.3971, 0.4353], ["O", 0.9803, 0.5462, 0.9981], ["Al", 0.2169, 0.1207, 0.5976], ["O", 0.9595, 0.7964, 0.9356], ["Al", 0.4229, 0.3996, 0.6194], ["Al", 0.8763, 0.2938, 0.1816], ["O", 0.4094, 0.3855, 0.4722], ["Al", 0.9672, 0.5267, 0.1482], ["O", 0.9477, 0.3277, 0.6344], ["Al", 0.5936, 0.8703, 0.3716], ["O", 0.015, 0.6492, 0.2072], ["O", 0.8925, 0.0028, 0.9819], ["O", 0.0661, 0.6476, 0.4429], ["O", 0.7632, 0.86, 0.8305], ["Si", 0.775, 0.4805, 0.3245], ["O", 0.1364, 0.8613, 0.8048], ["O", 0.466, 0.5437, 0.6332], ["Si", 0.9532, 0.07, 0.8807], ["O", 0.7828, 0.2167, 0.2655], ["O", 0.1112, 0.4583, 0.6897], ["O", 0.1019, 0.978, 0.5771], ["O", 0.6556, 0.0432, 0.1597], ["Si", 0.0354, 0.7741, 0.8231], ["O", 0.7478, 0.8353, 0.0791], ["O", 0.4163, 0.1872, 0.3791], ["O", 0.4874, 0.6575, 0.4398], ["Al", 0.6046, 0.565, 0.7168], ["O", 0.0176, 0.2526, 0.2474], ["O", 0.1366, 0.2865, 0.807], ["Al", 0.7357, 0.0741, 0.2805], ["O", 0.563, 0.8877, 0.7378], ["O", 0.9191, 0.4424, 0.821], ["O", 0.7648, 0.5058, 0.9879], ["Si", 0.4604, 0.1786, 0.6737], ["O", 0.7281, 0.9253, 0.3362], ["Si", 0.3867, 0.3108, 0.3608], ["Si", 0.3982, 0.0978, 0.9212], ["O", 0.1974, 0.4662, 0.9029], ["O", 0.0858, 0.6566, 0.8222], ["O", 0.8582, 0.4402, 0.2141], ["O", 0.6798, 0.466, 0.6566]]}, "run_times": ["r²SCAN and HSE06 on the channel in our DFT code, 2 runs (3 to 12 atoms): 8 to 30 s each on 16 vCPUs (AMD EPYC, Intel Xeon).", "melt, quench and vibrations of the glass with PET-MAD, 6 runs (121 atoms): 1,973 to 2,787 s each on 4 vCPUs (AMD EPYC).", "r²SCAN relaxation of the glass in our DFT code, 6 runs (121 atoms): 88 to 274 s each on 16 vCPUs (AMD EPYC).", "levels of the glass in our DFT code, once with HSE06 and twice with dielectric-dependent PBE0, 6 runs (121 atoms): 221 to 248 s each on 16 vCPUs (AMD EPYC).", "melt and quench of the film with PET-MAD, 16 runs (144 atoms): 880 to 1,830 s each on 4 vCPUs (AMD EPYC, Intel Xeon).", "relaxation of the sheet on the film with PET-MAD and D3, 16 runs (180 atoms): 346 to 1,349 s each on 4 vCPUs (AMD EPYC, Intel Xeon).", "r²SCAN+rVV10 relaxation of the stack in our DFT code, 16 runs (180 atoms): 44 to 125 s each on 16 vCPUs (AMD EPYC, Intel Xeon)."]}